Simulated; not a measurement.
{"formula": "MgHgTe2", "space_group": "P3m1", "property": "band gap", "method": {"name": "HSE06, without phonons or spin–orbit coupling, but for the values that name the coupling", "program": "dft", "known_error": "In our tests on 150 semiconductors to which it gave 1 to 4 eV, HSE06 missed the measured gap by 0.3 eV on average, and was up to about 1 eV too narrow in ionic ones."}, "notes": ["The change that spin–orbit coupling makes to the gap is from HSE06 made self-consistent with it.", "In our tests on 16 gaps under 4 eV, HSE06 with the coupling was 0.2 eV narrower than measured on average, and it can be 1 eV narrower in an ionic crystal.", "The remaining notes are on the crystal's structure and ground state.", "The ground state's two gaps alone don't show whether spin–orbit coupling has inverted the bands."], "values": {"band_gap_eV": 1.03, "gap_type": "direct", "valence_top_at": "Γ", "conduction_bottom_at": "Γ", "least_direct_gap_eV": 1.03, "band_gap_with_spin_orbit_eV": 0.74, "least_direct_gap_with_spin_orbit_eV": 0.74}, "structure": {"cell": {"a": 4.589, "c": 7.479}, "sites": [["Mg", "1a", 0, 0, 0], ["Hg", "1b", "1/3", "2/3", 0.4932], ["Te", "1a", 0, 0, 0.6251], ["Te", "1b", "1/3", "2/3", 0.1143]], "relaxed_in": "r²SCAN+rVV10", "starting_structure": "a calculated one from the Alexandria database"}, "ground_state": {"method": "r²SCAN+rVV10", "program": "dft", "energy_above_hull_meV_per_atom": 15, "band_gap_eV": 0.64, "band_gap_with_spin_orbit_eV": 0.4, "magnetic_order": "none"}, "run_times": {"this_property": ["HSE06 single point (4 atoms, 144 k-points): 16 s on 16 vCPUs (Intel Xeon).", "HSE06+SOC single point (4 atoms, 144 k-points): 72 s on 16 vCPUs (AMD EPYC).", "Together these used 23 vCPU-minutes."]}}